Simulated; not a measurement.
{"formula": "Ba3AgZn2", "space_group": "P4/mmm", "property": "electric field gradients and quadrupole couplings", "method": {"name": "r²SCAN", "program": "dft", "known_error": "In our tests on 74 crystals, 83 quadrupole couplings of various elements lay typically 10% from the measured ones, and within 25% four times in five, though small ones can be far off."}, "notes": ["The gradients are for atoms at rest. Vzz is the tensor's principal value of largest size. A coupling is the size of eQVzz/h, for the isotope's tabulated quadrupole moment Q (Stone, IAEA, INDC(NDS)-0833, 2021). A site's number counts its element's sites in the structure's order."], "values": {"sites": {"Ba1": {"Vzz_1e21_V_per_m2": 0.16, "asymmetry": 0.0, "isotope": "137Ba", "quadrupole_coupling_size_MHz": 0.934, "highest_NQR_line_MHz": 0.467}, "Ba2": {"Vzz_1e21_V_per_m2": null}, "Ag": {"Vzz_1e21_V_per_m2": -2.47, "asymmetry": 0.0}, "Zn": {"Vzz_1e21_V_per_m2": 0.22, "asymmetry": 0.0, "Vzz_axis": "along c", "isotope": "67Zn", "quadrupole_coupling_size_MHz": 0.647, "highest_NQR_line_MHz": 0.194}}}, "structure": {"cell": {"a": 4.074, "c": 12.311}, "sites": [["Ba", "1a", 0, 0, 0], ["Ba", "2g", 0, 0, 0.3309], ["Ag", "1d", 0.5, 0.5, 0.5], ["Zn", "2h", 0.5, 0.5, 0.1653]], "relaxed_in": "r²SCAN", "starting_structure": "a calculated one from the Alexandria database"}, "ground_state": {"method": "r²SCAN", "program": "dft", "energy_above_hull_meV_per_atom": 37, "magnetic_order": "none"}, "notes_on_the_results": {"notes": ["In 10²¹ V/m², Vzz comes out as +0.11 (asymmetry 0.00) at Ba2. That isn't given as a value, since it changes much with the k-points.", "At Ba1 and Ag, a coarser mesh of k-points may change the gradient by up to a quarter, or by 0.04 × 10²¹ V/m² where it is small."]}, "run_times": {"this_property": ["r²SCAN single point with electric field gradients (6 atoms, 1,960 k-points): 13 s on 16 vCPUs (AMD EPYC).", "r²SCAN single point with electric field gradients (6 atoms, 968 k-points): 19 s on 4 vCPUs (AMD EPYC).", "Together these used 4.7 vCPU-minutes."]}}